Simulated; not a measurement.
{"fragment": "Mo(PF3)4", "formula": "MoP4F12", "face": "hexagonal MoSi₂(10-11)", "about": "Part of a network of reactions for the thermal atomic layer deposition of MoSi2 on itself. The slab was cut from the crystal at rev-vdW-DF2's lattice (a = 4.612, c = 6.600 Å), and is 6.8 Å thick, with its lowest 45% of atoms held and Si outermost. In rev-vdW-DF2 it had the lowest surface energy, by only 0.7%, of 24 endings of 6 low-index faces that aren't polar, each in its smallest cell, at chemical potentials midway between those of the film's equilibria with its two neighbouring solids. In rev-vdW-DF2's tests of this slab with Cl, CO and an adatom, a finer k-mesh than the energies' moved an energy of adsorption by up to 0.02 eV (1.5%), a wider cell (where the site was the same) by 0.02 eV (1.3%), and more held layers by 0.03 eV (2.0%), where the percentages are of those energies' mean size. The solid MoSi2 of a cycle's reactions is the usual form, against which this one's static energy is +0.028 eV an atom in rev-vdW-DF2. The film is taken to be this form of the crystal, though it may grow in another, or be amorphous.", "method": "Plane-wave PAW DFT. rev-vdW-DF2 made the structures and vibrations, from starts that learned potentials proposed, and r²SCAN+rVV10, optB88-vdW and RPBE are single points on those structures. optB88-vdW is close kin to rev-vdW-DF2, so their agreement shows little, and RPBE has no dispersion, so it binds large fragments too weakly. A star marks what is adsorbed. Each fragment is alone in its cell on a clean face, where a film that grows is crowded and rough. Energies are electronic, with no zero-point energy unless they say so. The slab is Mo30Si70, with its lowest 45 atoms held, in a cell of 1.78 nm² by 25 Å, with a dipole correction. Its k-mesh is 2×2 shifted for structures and 2×2 shifted for energies, which are extrapolated from a Gaussian smearing of 0.2 eV. Each energy had a search for lower electronic states. rev-vdW-DF2's also tested for a magnet, and the other methods have spin only where it found one. Free molecules and solids were relaxed in rev-vdW-DF2 too, in cells and meshes of their own, and each method has one cutoff for them and the slab. Atoms count as bonded within 1.22 times the sum of their covalent radii plus 0.1 Å, and hollows of different stacking aren't told apart. Wavenumbers are with the slab held still, so by the reduced mass the stretch of a bond to one of its atoms is too low, by up to about half where that atom is much the lighter.", "search": "The learned potential PET-MAD relaxed 112 starts, which were made by docking it at random sites. It then tried 96 changes to the lowest. Another learned potential relaxed 144 more starts. DFT relaxed 4 of the proposed structures.", "known_errors": ["Against 9 binding energies of H, O and small molecules on Ru, Rh and Ir, derived from measurements, the mean absolute error was 0.33 eV (29% of the mean size) in rev-vdW-DF2, 0.49 (43%) in r²SCAN+rVV10, 0.33 (29%) in optB88-vdW and 0.29 (25%) in RPBE. In rev-vdW-DF2, all of them were too strong. RPBE's error is mostly that of NH₃ and two alkanes, which it binds too weakly or not at all. In rev-vdW-DF2, 7 differences between them of over 0.2 eV (0.61 on average) were 25% off, and 100% had the right sign. So rev-vdW-DF2 missed our pass mark (0.2 eV and 25%, with differences under 50% off and 85% right in sign). Trends between faces are barely tested. No measured case had a halogen, a precursor or a large ligand, or was on Mo or a compound.", "In all 26 whole reactions that were checked against tabulated enthalpies (of metal halides, carbonyls and RuO₄), all four methods put the way from the gaseous precursor to the film too far uphill, by a mean 1.6 to 1.9 eV a molecule (47% to 57% of the mean size). Their spread doesn't show this error, and how it's shared among the steps is unknown.", "A random 75 early fragments were searched again, about three times as hard and from another seed. In rev-vdW-DF2 that found a state over 0.1 eV lower (3% of a mean formation energy) in 6 of them, by at most 0.8 eV. The larger ones among them had had about 50 to 65 starts on PET-MAD, where later ones have 112."], "first_starts_that_became_something_else_on_PET-MAD": {"Mo(PF2)2(PF3)2* + 2 F*": 19, "Mo(PF2)3(PF3)* + 3 F*": 8, "Mo(PF2)(PF3)3* + F*": 7, "Mo(PF)(PF3)3* + 2 F*": 7, "others": 36}, "formation_energy_eV": {"reaction": "Mo(solid) + 12 HF(g) + 4 PH3(g) → Mo(PF3)4* + 12 H2(g)", "rev-vdW-DF2": -8.32, "r²SCAN+rVV10": -9.51, "optB88-vdW": -8.98, "RPBE": -4.68, "range": "4.83 eV, 61% of their mean size (1.19 eV without RPBE)", "signs": "agree"}, "in_rev-vdW-DF2": {"bonded": "Mo to 3 Si", "bonds_to_the_slab_Å": {"Mo1–Si(s)": [2.57, 2.58, 3.08]}, "own_bonds_Å": {"Mo1–P3": 2.35, "F2–P3": 1.58, "P3–F4": 1.58, "P3–F5": 1.58, "Mo1–P7": 2.31, "F6–P7": 1.58, "P7–F8": 1.58, "P7–F9": 1.58, "Mo1–P11": 2.41, "F10–P11": 1.58, "P11–F12": 1.58, "P11–F13": 1.58, "Mo1–P15": 2.42, "F14–P15": 1.58, "P15–F16": 1.58, "P15–F17": 1.58}, "bader_charge_e": -0.01, "bader_charges_e": {"Mo1": 0.58, "F2": -0.8, "P3": 2.22, "F4": -0.78, "F5": -0.8, "F6": -0.8, "P7": 2.25, "F8": -0.8, "F9": -0.79, "F10": -0.8, "P11": 2.24, "F12": -0.78, "F13": -0.8, "F14": -0.81, "P15": 2.24, "F16": -0.8, "F17": -0.79}, "work_function_eV": {"clean": 5.08, "with_it": 5.19}, "largest_move_of_a_slab_atom_Å": 0.15, "wavenumbers_cm-1": "16 29 35 43 53 62 64 75 78 82 86 105 117 121 127 166 174 183 195 198 201 212 216 224 286 296 308 337 349 354 357 371 373 376 382 470 472 481 499 780 782 787 797 802 811 816 823 831 835 841 863", "poses_and_their_eV_above_it_on_the_structures_mesh": [["Mo to 3 Si", 0.0], ["Mo to 3 Si; P to 1 Si", 0.02], ["Mo to 3 Si", 0.03], ["Mo to 4 Si", 0.1]], "structure_Å": "Mo1 0.00 0.00 1.78; F2 -2.29 -2.53 2.29; P3 -0.86 -1.99 2.70; F4 -1.09 -2.05 4.27; F5 -0.07 -3.35 2.59; F6 2.45 -2.10 2.74; P7 1.80 -0.69 3.05; F8 3.15 0.14 3.06; F9 1.67 -0.87 4.61; F10 -3.21 0.06 3.17; P11 -1.82 0.81 3.13; F12 -1.54 0.77 4.69; F13 -2.36 2.29 3.10; F14 2.28 2.64 2.09; P15 0.86 2.13 2.54; F16 0.08 3.50 2.43; F17 1.11 2.21 4.10; Si(s) -1.41 -0.01 -0.96; Si(s) 0.16 -1.76 -0.10; Si(s) 1.74 0.23 -0.09"}, "run_times": ["a search for a fragment's poses with the learned potential PET-MAD (117 atoms): 1,260 s on 16 vCPUs (Intel Xeon).", "relaxations with a learned potential, and not DFT (117 atoms): 26 s on one shared H100.", "rev-vdW-DF2 relaxation of a slab, 5 runs (100 to 117 atoms): 159 to 685 s each on 16 vCPUs (AMD EPYC, Intel Xeon).", "rev-vdW-DF2 single point on a slab, with a search for lower electronic states, 4 runs (100 to 117 atoms): 22 to 184 s each on 16 vCPUs (AMD EPYC).", "r²SCAN+rVV10 single point on a slab, with a search for lower electronic states, 2 runs (100 to 117 atoms): 117 to 200 s each on 16 vCPUs (AMD EPYC, Intel Xeon).", "optB88-vdW single point on a slab, with a search for lower electronic states, 2 runs (100 to 117 atoms): 34 to 43 s each on 16 vCPUs (AMD EPYC).", "RPBE single point on a slab, with a search for lower electronic states, 2 runs (100 to 117 atoms): 27 to 60 s each on 16 vCPUs (AMD EPYC, Intel Xeon).", "rev-vdW-DF2 force constants of an adsorbate by finite differences in the DFT code, 3 runs (117 atoms): 877 to 1,854 s each on 16 vCPUs (AMD EPYC, Intel Xeon)."]}